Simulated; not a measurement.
{"formula": "Ag12GaSn3", "space_group": "P4/mmm", "property": "Bader charges", "method": {"name": "r²SCAN, with Bader's analysis of the density", "program": "our DFT code", "known_error": "In our tests on over 100 crystals, our DFT code's and VASP's mean charges of an element differed by 0.01 e in the median, and by about 0.3 e at most, in perchlorates, where our DFT code's match a calculation with all the electrons."}, "notes": ["A Bader charge is not an oxidation state: in a salt it's usually smaller, and in an alloy it also counts how the atoms share the space.", "Our own script averages the atoms' charges, and gives any maximum of the density on a bond between two like atoms of a non-metal or metalloid to those atoms.", "Electrons between the atoms, as in an electride, count as an atom's unless the density has a maximum there.", "The values leave out spin–orbit coupling.", "The remaining notes are on the crystal's structure and ground state.", "r²SCAN puts grey tin, the reference for Sn, about 0.1 eV per atom too far below white tin, the metal (against the real difference in Mehl et al., arXiv:2010.07168). So a metal's formation energy can be about 0.1 eV too high for each Sn atom, as our fit to measured intermetallics also finds, with a wide scatter. That changes its energy above the hull only where elemental Sn is a competing phase."], "structure": {"cell": {"a": 4.201, "c": 16.658}, "sites": [["Ag", "1a", 0, 0, 0], ["Ag", "1b", 0, 0, 0.5], ["Ag", "2g", 0, 0, 0.2444], ["Ag", "4i", 0, 0.5, 0.1169], ["Ag", "4i", 0, 0.5, 0.3722], ["Ga", "1c", 0.5, 0.5, 0], ["Sn", "1d", 0.5, 0.5, 0.5], ["Sn", "2h", 0.5, 0.5, 0.2449]], "relaxed_in": "r²SCAN", "starting_structure": "a calculated one from the Alexandria database"}, "values": {"mean_charges_e": {"Ag": -0.09, "Ga": 0.25, "Sn": 0.26}, "mean_basin_volumes_Å3": {"Ag": 18.0, "Ga": 15.9, "Sn": 20.6}}, "ground_state": {"method": "r²SCAN", "program": "our DFT code", "energy_above_hull_meV_per_atom": 45, "magnetic_order": "none"}, "run_times": {"this_property": ["Our DFT code, r²SCAN single point with Bader charges (16 atoms, 726 k-points): 31 s on 16 vCPUs (Intel Xeon)."]}}